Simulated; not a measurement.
{"formula": "CdTe", "space_group": "F-43m", "property": "a dopant's or impurity's charge states, levels and formation energy", "of": {"defect": "V on Cd's site"}, "series": ["Guests on Cd's site in CdTe (F-43m)", "V on Cd's site in different crystals"], "results": {"r²SCAN+rVV10": {"method": {"name": "r²SCAN+rVV10 supercell at one k-point, searched from several starting structures in PBEsol, corrected for its size, and set against HSE06's band edges, with the energies of the states that are stable or nearly so from a larger supercell of 128 atoms at four k-points", "program": "VASP 6.6.1 for the supercells and the alignment of the band edges, and our DFT code for the host's permittivities, gap in HSE06 and competing phases, with our own scripts for the search, the relaxations and the size correction", "known_error": "As it's run here, against 45 measured levels of 3d metals on a site (19 in Si or Ge), this method was 0.21 eV off on average, or 17% of the gap (101% at worst), and mostly too high, where guessing mid-gap is 24% off. Any that it didn't find in the gap (8) count as at its edge. That missed our pass mark, since it often mistook the change from one guest to another. As it's run here, 30 levels of 3d metals were 0.19 eV from measured ones on average, or 22% of their mean depth, and mostly too high. Any that it didn't find in the gap (1) count as at its edge. The tests of the method as it's run here weren't blind: the calculation, and our rules for which values count, were refined after results on those cases had been seen, though nothing was fitted to them. With earlier builds and no larger supercell, a blind test passed our mark on 28 levels of Ti to Cu, nearly all in tetrahedral semiconductors, whose depths were 0.18 eV from measured ones on average (21% of the mean depth), though both in gaps of over 3.5 eV were 0.8 eV too high. Formation energies were checked only for 8 interstitial 3d metals in Si, and were 0.43 eV (16%) from measured ones on average, and mostly too low.", "formation_energies": "They are VASP's, all lowered by 0.02 eV, which is our DFT code's difference from it on single points at a charge of +1, each with its own elements. That is because VASP's PAW files here are lighter."}, "values": {"host_band_gap_in_HSE06_eV": 1.57, "stable_charges": [1, 0], "transition_levels": [{"charges": "+1/0", "above_valence_band_eV": 0.88, "below_conduction_band_eV": 0.69}], "formation_energy_with_fermi_level_at_valence_band_top_eV": {"+1": 0.24, "0": 1.12, "-1": 3.28}, "formation_energy_with_fermi_level_in_mid_gap_eV": 1.02, "growth_for_these_energies": {"favours_the_defect": "most", "chemical_potentials_from_elements_at_0_K_eV": {"V": -0.25, "Cd": 0.0}, "in_equilibrium_with": ["solid VTe from the Materials Project"]}, "unpaired_electrons": {"+1": 2, "0": 3}, "capture_of_a_carrier": {"check_of_the_relaxation_energy": {"method": "r²SCAN+rVV10 in VASP, on its own structures, corrected for each cell's size", "in_the_first_supercell_at_one_k_point_eV": 0.25, "in_128_atoms_with_four_k_points_eV": 0.27}, "charge_before": 0, "captures": "hole", "zero_phonon_line_eV": 0.88, "relaxation_energy_eV": 0.25, "mean_phonon_energy_meV": 15, "huang_rhys_factor": 16.8, "classical_barrier_to_nonradiative_capture_eV": 0.39, "emission_peak_if_radiative_eV": 0.63, "emission_width_at_300_K_eV": 0.27}}, "bader_charges": {"method": "Bader's partition of r²SCAN+rVV10's density in our DFT code, on VASP's structures and spins, in units of e. They are usually much smaller than formal charges.", "by_the_cell's_charge": {"+1": {"guest": 1.23, "atom_that_it_replaces": 0.61, "nearest_neighbours": [{"element": "Te", "count": 4, "mean_charge": -0.7, "in_the_perfect_crystal": -0.61}]}, "0": {"guest": 1.11, "atom_that_it_replaces": 0.61, "nearest_neighbours": [{"element": "Te", "count": 4, "mean_charge": -0.73, "in_the_perfect_crystal": -0.61}]}}}, "second_code": {"method": "Our DFT code repeated the stable states in r²SCAN+rVV10 as single points on VASP's structures and spins, with its own PAW files and its own energies of the elements. It then searched each for a lower electronic state, with the spin free and the atoms held. The structures, the band edges, any change in a larger supercell and any hydrogen-like estimate are taken from the first calculation, so those aren't checked.", "levels_above_valence_band": {"(+1/0)": {"VASP_eV": 0.88, "dft_eV": 0.88, "difference_as_percent_of_the_gap": 0.0}}, "formation_energy_from_the_elements_in_mid_gap": {"VASP_eV": 0.79, "dft_eV": 0.77, "difference_as_percent": -2.4}, "search_by_charge": {"+1": "It found no state more than 0.05 eV lower.", "0": "It found no state more than 0.05 eV lower."}}}, "HSE06": {"method": {"name": "HSE06 supercell at one k-point, with the atoms relaxed from where r²SCAN+rVV10 left them after a search in PBEsol, and corrected for its size, with r²SCAN+rVV10's changes of energy in a larger supercell of 128 atoms at four k-points", "program": "Our DFT code, after the semilocal runs in VASP 6.6.1, with our own scripts for the search, the relaxations and the size correction", "known_error": "As it's run here, against 45 measured levels of 3d metals on a site (19 in Si or Ge), this method was 0.18 eV off on average, or 16% of the gap (101% at worst), where guessing mid-gap is 24% off. Any that it didn't find in the gap (7) count as at its edge. That missed our pass mark, since it often mistook the change from one guest to another. As it's run here, 30 levels of 3d metals were 0.18 eV from measured ones on average, or 21% of their mean depth. Any that it didn't find in the gap (5) count as at its edge. The tests of the method as it's run here weren't blind: the calculation, and our rules for which values count, were refined after results on those cases had been seen, though nothing was fitted to them."}, "values": {"host_band_gap_eV": 1.58, "stable_charges": [1, 0], "transition_levels": [{"charges": "+1/0", "above_valence_band_eV": 0.62, "below_conduction_band_eV": 0.95}], "capture_of_a_carrier": {"charge_before": 1, "captures": "electron", "zero_phonon_line_eV": 0.95, "relaxation_energy_eV": 0.29, "mean_phonon_energy_meV": 15, "huang_rhys_factor": 19.0, "classical_barrier_to_nonradiative_capture_eV": 0.37, "emission_peak_if_radiative_eV": 0.66, "emission_width_at_300_K_eV": 0.29}}}, "DD-RSH-CAM": {"method": {"name": "DD-RSH-CAM supercell at one k-point, with the atoms relaxed from where r²SCAN+rVV10 left them after a search in PBEsol, and corrected for its size, with r²SCAN+rVV10's changes of energy in a larger supercell of 128 atoms at four k-points", "program": "Our DFT code, after the semilocal runs in VASP 6.6.1, with our own scripts for the search, the relaxations and the size correction", "known_error": "As it's run here, against 42 measured levels of 3d metals on a site (19 in Si or Ge), this method was 0.23 eV off on average, or 19% of the gap (89% at worst), where guessing mid-gap is 24% off. Any that it didn't find in the gap (7) count as at its edge. That missed our pass mark, since it often mistook the change from one guest to another. It gave no value for 3 more. As it's run here, 27 levels of 3d metals were 0.44 eV from measured ones on average, or 51% of their mean depth. We count that as a miss. Any that it didn't find in the gap (7) count as at its edge. It gave no value for 3 more, which may be the harder ones. The tests of the method as it's run here weren't blind: the calculation, and our rules for which values count, were refined after results on those cases had been seen, though nothing was fitted to them."}, "values": {"host_band_gap_eV": 1.96, "stable_charges": [1, 0], "transition_levels": [{"charges": "+1/0", "above_valence_band_eV": 0.45, "below_conduction_band_eV": 1.51}]}}}, "formation_energy_from_the_elements_in_mid_gap": {"about": "The guest comes from its element at 0 K, and any atom that it replaces returns to its own, so no compound limits their chemical potentials. The Fermi level is in the middle of HSE06's gap, and each method has its own lowest charge there. The elements have r²SCAN's structures and magnetic orders in each method, but for weak moments and moves worth under 0.05 eV, and any change that r²SCAN found in a larger supercell is added in each. Unless it's noted otherwise, the r²SCAN and rev-vdW-DF2 values are VASP's, shifted by our DFT code's difference from it on single points in r²SCAN. The HSE06 value comes from the same code and supercells as its levels, with no dispersion forces. The rev-vdW-DF2 value comes from single points in VASP on r²SCAN's structures and spins, at each charge within 0.5 eV of the lowest in r²SCAN. HSE06's and rev-vdW-DF2's formation energies haven't been checked against measurements. The charge in mid-gap is +1 in r²SCAN+rVV10, 0 in HSE06, +1 in rev-vdW-DF2. HSE06's value rests on elemental V, and a hybrid is poorly suited to a metal with partly filled d bands.", "r²SCAN+rVV10": {"program": "VASP, shifted towards our DFT code", "charge": 1, "energy_eV": 0.77}, "HSE06": {"program": "our DFT code", "charge": 0, "energy_eV": 0.01, "by_charge_with_fermi_level_at_valence_band_top_eV": {"+1": -0.61, "0": 0.01}}, "rev-vdW-DF2": {"program": "VASP, shifted towards our DFT code", "charge": 1, "energy_eV": 1.18}, "agreement": {"on_the_sign": "too near zero to tell", "spread_eV": 1.17, "spread_as_percent_of_the_mean_size": 179}}, "explaining_quantities": {"about": "These are for the first supercell, and the charges that came out stable, except those whose energy is only an estimate. Each functional relaxes from the last one's structure, and stops once it's predicted to gain under 8 meV more (16 in r²SCAN, after its first step), so distances may be a few hundredths of an Å off its own minimum, or still the last one's. One k-point can split bonds that should be equal, by as much as 6% for a soft centre in a narrow gap, and so a splitting of that size doesn't show a real distortion. A guest's move off its site may be false too. Orbitals are Kohn–Sham ones at the supercell's one k-point, which misses the band edges, and count from that functional's own valence-band top with no correction for the cell's charge, so they aren't transition levels. The nearest atoms needn't all be bonded.", "host_band_edges_on_r²SCAN+rVV10's_structure_with_the_mean_potentials_aligned": {"r²SCAN+rVV10": {"valence_band_top_eV": 0.0, "conduction_band_bottom_eV": 1.17}, "HSE06": {"valence_band_top_eV": -0.25, "conduction_band_bottom_eV": 1.32}}, "host_static_permittivity_in_r²SCAN_principal_values": [10.4, 10.4, 10.4], "r²SCAN+rVV10": {"moments_and_shares": "within VASP's atomic spheres", "nearest_atoms_of_the_replaced_atom_Å": {"Te": [2.81, 2.82, 2.83, 2.83]}, "by_charge": {"+1": {"no_atom_moved_in_this_functional": true, "nearest_atoms_Å": {"Te": [2.66, 2.66, 2.66, 2.66]}, "guest_off_its_site_Å": 0.07, "largest_move_of_a_host_atom_Å": 0.21, "the_cell's_moment_μB": 2, "moment_on_the_guest_μB": 2.07, "highest_filled_orbital": {"eV": -0.15, "percent_on_the_guest": 2}, "lowest_empty_orbital": {"eV": 0.9, "percent_on_the_guest": 76}}, "0": {"nearest_atoms_Å": {"Te": [2.74, 2.74, 2.75, 2.75]}, "guest_off_its_site_Å": 0.11, "largest_move_of_a_host_atom_Å": 0.14, "the_cell's_moment_μB": 3, "moment_on_the_guest_μB": 2.55, "highest_filled_orbital": {"eV": 0.6, "percent_on_the_guest": 78}, "lowest_empty_orbital": {"eV": 1.73, "percent_on_the_guest": 82}}}}, "HSE06": {"moments_and_shares": "Hirshfeld's and Voronoi's, in our DFT code", "nearest_atoms_of_the_replaced_atom_Å": {"Te": [2.81, 2.82, 2.83, 2.83]}, "by_charge": {"+1": {"nearest_atoms_Å": {"Te": [2.69, 2.69, 2.69, 2.69]}, "guest_off_its_site_Å": 0.07, "largest_move_of_a_host_atom_Å": 0.17, "the_cell's_moment_μB": 2, "moment_on_the_guest_μB": 2.15, "highest_filled_orbital": {"eV": -0.18, "percent_on_the_guest": 1}, "lowest_empty_orbital": {"eV": 1.47, "percent_on_the_guest": 63}}, "0": {"nearest_atoms_Å": {"Te": [2.76, 2.76, 2.77, 2.77]}, "guest_off_its_site_Å": 0.11, "largest_move_of_a_host_atom_Å": 0.13, "the_cell's_moment_μB": 3, "moment_on_the_guest_μB": 2.78, "highest_filled_orbital": {"eV": 0.05, "percent_on_the_guest": 47}, "lowest_empty_orbital": {"eV": 2.53, "percent_on_the_guest": 45}}}}, "DD-RSH-CAM": {"moments_and_shares": "Hirshfeld's and Voronoi's, in our DFT code", "nearest_atoms_of_the_replaced_atom_Å": {"Te": [2.81, 2.82, 2.83, 2.83]}, "by_charge": {"+1": {"nearest_atoms_Å": {"Te": [2.7, 2.7, 2.7, 2.7]}, "guest_off_its_site_Å": 0.06, "largest_move_of_a_host_atom_Å": 0.16, "the_cell's_moment_μB": 2, "moment_on_the_guest_μB": 2.15, "highest_filled_orbital": {"eV": -0.18, "percent_on_the_guest": 1}, "lowest_empty_orbital": {"eV": 1.99, "percent_on_the_guest": 63}}, "0": {"nearest_atoms_Å": {"Te": [2.79, 2.8, 2.81, 2.81]}, "guest_off_its_site_Å": 0.12, "largest_move_of_a_host_atom_Å": 0.09, "the_cell's_moment_μB": 3, "moment_on_the_guest_μB": 2.83, "highest_filled_orbital": {"eV": -0.14, "percent_on_the_guest": 1}, "lowest_empty_orbital": {"eV": 2.95, "percent_on_the_guest": 1}}}}}, "structure": {"host": {"relaxed_in": "r²SCAN+rVV10", "relaxed_by": "our DFT code", "cell": {"a": 6.517}, "sites": [["Cd", "4a", 0, 0, 0], ["Te", "4c", 0.25, 0.25, 0.25]], "starting_structure": "a measured one from the Crystallography Open Database"}, "defect_in_r²SCAN+rVV10": {"supercell_vectors_Å": [[9.775, 0.0, -9.775], [0.0, 9.775, -9.775], [9.775, 9.775, 0.0]], "the_16_nearest_atoms_from_the_guest_by_charge_Å": {"+1": [["Te", -1.55, -1.48, 1.57], ["Te", 1.57, -1.48, -1.55], ["Te", 1.51, 1.58, 1.51], ["Te", -1.51, 1.59, -1.5], ["Cd", -3.26, -3.18, -0.02], ["Cd", 0.0, -3.19, -3.25], ["Cd", 3.27, -3.18, 0.04], ["Cd", 0.03, -3.18, 3.28], ["Cd", -3.24, 0.07, -3.24], ["Cd", 3.25, 0.07, 3.26], ["Cd", -3.26, 0.12, 3.27], ["Cd", 3.28, 0.11, -3.26], ["Cd", 0.04, 3.33, -3.24], ["Cd", -3.25, 3.33, 0.03], ["Cd", 3.25, 3.33, -0.02], ["Cd", -0.03, 3.33, 3.26]], "0": [["Te", -1.66, 1.43, -1.65], ["Te", 1.64, 1.45, 1.65], ["Te", 1.54, -1.67, -1.56], ["Te", -1.56, -1.67, 1.54], ["Cd", 3.25, 3.14, 0.01], ["Cd", -0.03, 3.13, -3.26], ["Cd", -3.26, 3.13, -0.02], ["Cd", 0.0, 3.14, 3.26], ["Cd", 3.22, -0.12, -3.24], ["Cd", -3.24, -0.12, 3.23], ["Cd", 3.23, -3.34, -0.01], ["Cd", -0.02, -3.33, 3.23], ["Cd", 3.29, -0.13, 3.3], ["Cd", 0.0, -3.34, -3.25], ["Cd", -3.25, -3.34, 0.0], ["Cd", -3.31, -0.14, -3.31]]}}}, "notes": {"on all the methods": ["Charges from +3 to −3 were calculated, in a supercell of 54 atoms whose images lie 13.8 Å apart. There, at one mean-value k-point, away from Γ, VASP relaxed 47 defect structures with PBEsol, and then, with r²SCAN+rVV10, the best at each charge that the defect held. A relaxation stops, often at its first step in the second functional, once it is predicted to gain under 4 meV more in the first or 8 meV in the second (16 after its first step), and that gain is counted. One that runs out of steps may have up to 50 meV left. The size correction (after Kumagai and Oba) uses a static permittivity of 10.4. Of the structures in PBEsol, 8 began from random distortions, at charges of +1 and 0. Where PBEsol left other forms near the best there, the lowest few were relaxed in r²SCAN+rVV10 too. That stage found no clearly lower state that is counted.", "Only the nearest neighbours are listed, so longer bonds may be left out.", "Every value leaves out spin–orbit coupling, which in r²SCAN+rVV10 narrows the host's gap by 0.26 eV (22%).", "The host was relaxed with its symmetry kept. On a coarser k-mesh that both codes took, VASP's gap with the supercell's PAW files differs from our DFT code's in HSE06 by −0.092 eV (−5.8%), and in DD-RSH-CAM by −0.060 eV (−3.1%). The conduction-band bottom is set by our DFT code's gap, so depths below it from VASP's cells would change by as much against VASP's own.", "DD-RSH-CAM's share of exact exchange comes from the electronic permittivity in r²SCAN, and wasn't made self-consistent. Fitted to the screening in the random-phase approximation on r²SCAN's bands, its inverse range is 1.14 Å⁻¹.", "The search can still miss a lower structure. In 91 settled defects of a random sample, twelve further random starting structures at each charge that they held lowered the least energy at some Fermi level by over 0.1 eV in 11, in r²SCAN's first supercell. The median of those falls was 0.4 eV (17% of the gap), and the largest 1.9 eV. Counting unstable charges too, 27 of 424 states fell by over 0.1 eV. This record's values include no such further random structures.", "To scale any error here, 0.1 eV is 6.3% of this crystal's gap in HSE06. The tests and other runs of ours that the methods' notes cite mostly used earlier builds of the programs."], "on r²SCAN+rVV10": ["Aligned by the mean electrostatic potential, HSE06's valence-band top lies 0.25 eV below r²SCAN+rVV10's, and its conduction-band bottom 0.15 eV above r²SCAN+rVV10's, whose gap is 1.17 eV with the supercell's settings. Unless it is said below, a deep level stays put while those edges move, so its depth changes by that edge's shift.", "With r²SCAN+rVV10, VASP also relaxed the states that are stable or nearly so in a larger supercell, of 128 atoms whose images lie 18.4 Å apart, and corrected them likewise. That changed their energies by −0.02 eV at +1 and +0.06 eV at 0. In that cell they and the perfect crystal were last relaxed with four k-points in place of one, which by itself changed their energies by up to 0.03 eV. The results include those changes, while the structures and the relaxation that follows a capture are the first cell's. Any other charge takes the change of the nearest one that was repeated. Counting from the valence-band top, the first cell alone gave (+1/0) at 0.80 eV.", "At a charge of +1, with two unpaired electrons and 87% of the atoms' spin on one V, it has 4 Te at 2.66 Å, where Cd had 4 Te at 2.82 Å. At a charge of 0, with three unpaired electrons and 92% of the atoms' spin on one V, it has 4 Te at 2.75 Å, where Cd had 4 Te at 2.82 Å.", "At a charge of 0 the defect can capture a hole from the valence-band top, which frees 0.88 eV. The atoms then move, by 4.3 amu^½ Å in mass-weighted distance, and give 0.25 eV to phonons, so the emission peaks at 0.63 eV. Of that relaxation, 0.06 eV is the correction for the cell's size, mostly for the ions' polarisation beyond it. The motion and its forces are only those within the cell. By the forces that set off that motion, the phonons' mean energy is 15 meV, and so the Huang–Rhys factor is 17. That makes the band 0.15 eV wide at half its height in the cold, and 0.27 eV at 300 K. The two states' parabolas cross 0.39 eV up, which is the classical barrier to capture without light. Any error in HSE06's gap passes into these energies. Stiff modes rule the phonons' mean energy, so the Huang–Rhys factor is a lower bound. This isn't the light of a transition within V's own d or f shells, which wasn't calculated. In our tests of an earlier version of this method in GaN, emission peaks were 0.15 to 0.9 eV too low, or 4 to 26% of its gap.", "Where V has a partly filled d or f shell, its levels are less sure, since r²SCAN misplaces such a shell.", "With the Fermi level at the valence-band top, the formation energy is 1.34 eV at a charge of +3 and 6.03 eV at −2. By these runs those charges are never stable, and in a larger cell the defect may not keep them.", "No formation energy is given at a charge of −3, where the spin that lay lowest in PBEsol had some of its charge in a band, so that the one that was kept may be an excited state.", "The chemical potentials rest on energies at 0 K in r²SCAN+rVV10, by our DFT code, of the elements, the host and any competing phases, each relaxed within its symmetry and searched for lower magnetic states in small cells. Those phases were picked from lists of known and predicted crystals by earlier calculations and learned potentials' estimates, so one may have been missed. Unmeasured cells that seem to be only the host with a little of the guest weren't counted.", "The formation energy depends only on the difference between the two chemical potentials, and other pairs may give the same."], "on HSE06": ["Our DFT code then relaxed the perfect cell and eight of the defect's structures in HSE06, on the same lattice but without dispersion forces. The perfect cell's atoms hardly moved. The valence-band top is the perfect cell's highest level, moved by HSE06's step from its k-point to the true top, and the gap of 1.6 eV is HSE06's by our DFT code.", "At each structure's end our DFT code searched for a lower electronic state, with the net spin free. The atoms were held in that search, so it can miss a state that is lower only once they have moved. For the states that count it found none more than 0.03 eV lower.", "With r²SCAN+rVV10, VASP also relaxed the states that are stable or nearly so in a larger supercell, of 128 atoms whose images lie 18.4 Å apart, and corrected them likewise. That changed their energies by −0.02 eV at +1 and +0.06 eV at 0. In that cell they and the perfect crystal were last relaxed with four k-points in place of one, which by itself changed their energies by up to 0.03 eV. HSE06 wasn't run in that cell, and its energies at those charges are given the same changes. Any other charge takes the change of the nearest one that was repeated.", "As the Fermi level rises through the gap, the defect's charge goes from +1 to 0. (+1/0) lies 0.62 eV above the valence-band top and 0.95 eV below the conduction-band bottom. No negative state was found to be stable in the gap.", "Counting from the valence-band top, the study from r²SCAN+rVV10's energies, in the same gap, has (+1/0) at 0.88 eV.", "At a charge of +1, with two unpaired electrons and 92% of the atoms' spin on one V, it has 4 Te at 2.69 Å, where Cd had 4 Te at 2.82 Å. At a charge of 0, with three unpaired electrons and 92% of the atoms' spin on one V, it has 4 Te at 2.77 Å, where Cd had 4 Te at 2.82 Å.", "In HSE06 some of the charge is in a band at a charge of −2 and −3, so those are left out.", "The defect's own relaxation in HSE06 gained 0.03 eV at +3, 0.01 eV at +1, 0.01 eV at 0 and 0.01 eV at −1.", "At a charge of +1 the defect can capture an electron from the conduction-band bottom, which frees 0.95 eV. The atoms then move, by 3.6 amu^½ Å in mass-weighted distance, and give 0.29 eV to phonons, so the emission peaks at 0.66 eV. Of that relaxation, 0.06 eV is the correction for the cell's size, mostly for the ions' polarisation beyond it. The motion and its forces are only those within the cell. By the forces that set off that motion, the phonons' mean energy is 15 meV, and so the Huang–Rhys factor is 19. That makes the band 0.16 eV wide at half its height in the cold, and 0.29 eV at 300 K. The two states' parabolas cross 0.37 eV up, which is the classical barrier to capture without light. Any error in HSE06's gap passes into these energies. Stiff modes rule the phonons' mean energy, so the Huang–Rhys factor is a lower bound. This isn't the light of a transition within V's own d or f shells, which wasn't calculated. This hybrid's light, as it's calculated here, wasn't checked against measurement. This capture's relaxation rests on one k-point in the first supercell, and has no usable check on more. ", "Where V has a partly filled d or f shell, its levels are less sure, since its starting structures and spins come from semilocal functionals, and a hybrid too can misplace such a shell."], "on DD-RSH-CAM": ["Our DFT code then relaxed the perfect cell and eight of the defect's structures in DD-RSH-CAM, on the same lattice but without dispersion forces. The perfect cell's atoms hardly moved. The valence-band top is the perfect cell's highest level, moved by DD-RSH-CAM's step from its k-point to the true top, and the gap of 2.0 eV is DD-RSH-CAM's by our DFT code. DD-RSH-CAM's share of exact exchange falls from 100% at short range to 13% at long range, which is the inverse of the crystal's electronic permittivity, and is half way between at 0.4 Å.", "At each structure's end our DFT code searched for a lower electronic state, with the net spin free. The atoms were held in that search, so it can miss a state that is lower only once they have moved. At a charge of +3 it found a state 0.62 eV lower, with a net moment of 2.0 μB, which isn't counted, since a carrier is in a band or a wide orbital there, which gains too much by exchange with itself in so small a cell.", "With r²SCAN+rVV10, VASP also relaxed the states that are stable or nearly so in a larger supercell, of 128 atoms whose images lie 18.4 Å apart, and corrected them likewise. That changed their energies by −0.02 eV at +1 and +0.06 eV at 0. In that cell they and the perfect crystal were last relaxed with four k-points in place of one, which by itself changed their energies by up to 0.03 eV. DD-RSH-CAM wasn't run in that cell, and its energies at those charges are given the same changes. Any other charge takes the change of the nearest one that was repeated.", "No negative state was found to be stable in the gap.", "Counting from the valence-band top, the study from r²SCAN+rVV10's energies, in HSE06's gap of 1.6 eV, has (+1/0) at 0.88 eV. That puts (+1/0) 0.70 eV below HSE06's conduction-band bottom.", "At a charge of +1, with two unpaired electrons and 92% of the atoms' spin on one V, it has 4 Te at 2.70 Å, where Cd had 4 Te at 2.82 Å. At a charge of 0, with three unpaired electrons and 94% of the atoms' spin on one V, it has 4 Te at 2.80 Å, where Cd had 4 Te at 2.82 Å.", "In DD-RSH-CAM some of the charge is in a band at a charge of −2 and −3, so those are left out.", "The defect's own relaxation in DD-RSH-CAM gained 0.04 eV at +3, 0.02 eV at +1, 0.03 eV at 0 and 0.03 eV at −1.", "Of that relaxation, 0.06 eV is the correction for the cell's size, mostly for the ions' polarisation beyond it. The motion and its forces are only those within the cell. By the forces that set off that motion, the phonons' mean energy is 16 meV, and so the Huang–Rhys factor is 20. That makes the band 0.17 eV wide at half its height in the cold, and 0.31 eV at 300 K. The two states' parabolas cross 1.1 eV up, which is the classical barrier to capture without light. Any error in DD-RSH-CAM's gap passes into these energies. Stiff modes rule the phonons' mean energy, so the Huang–Rhys factor is a lower bound. This isn't the light of a transition within V's own d or f shells, which wasn't calculated. This hybrid's light, as it's calculated here, wasn't checked against measurement. This capture's relaxation rests on one k-point in the first supercell, and has no usable check on more. ", "Where V has a partly filled d or f shell, its levels are less sure, since its starting structures and spins come from semilocal functionals, and a hybrid too can misplace such a shell."]}, "run_times": ["HSE06 single point, with a search for lower states, in our DFT code, 2 runs (54 atoms): 20 to 34 s each on one H200.", "HSE06 relaxation, with a search for lower states, in our DFT code, 8 runs (54 atoms): 15 to 70 s each on one H200.", "HSE06 band edges of the host in our DFT code (2 atoms): 6 s on 16 vCPUs (AMD EPYC).", "HSE06 relaxation, with a search for lower states, in our DFT code (54 atoms): 31 s on one H100.", "DD-RSH-CAM single point, with a search for lower states, in our DFT code, 2 runs (54 atoms): 27 to 53 s each on one H200.", "DD-RSH-CAM relaxation, with a search for lower states, in our DFT code, 6 runs (54 atoms): 17 to 107 s each on one H200.", "DD-RSH-CAM band edges of the host in our DFT code (2 atoms): 8 s on 16 vCPUs (AMD EPYC).", "DD-RSH-CAM relaxation, with a search for lower states, in our DFT code, 3 runs (54 atoms): 70 to 102 s each on one H100.", "HSE06 relaxation, with a search for lower states, in our DFT code (54 atoms): 5,673 s on 8 vCPUs (Intel Xeon).", "DD-RSH-CAM relaxation, with a search for lower states, in our DFT code (54 atoms): 3,832 s on 8 vCPUs (AMD EPYC).", "HSE06 single point of a reference in our DFT code, 2 runs (1 to 2 atoms): 14 to 22 s each on 8 vCPUs (AMD EPYC).", "r²SCAN+rVV10 single point, with a search for lower states, in our DFT code, 3 runs (54 atoms): 55 to 160 s each on 8 vCPUs (AMD EPYC).", "r²SCAN+rVV10 single point of a reference in our DFT code, 2 runs (1 to 2 atoms): 3 to 4 s each on 8 vCPUs (AMD EPYC)."]}